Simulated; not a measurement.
{"formula": "Ba2IrPtZn6", "space_group": "Fm-3m", "property": "a calculation that gave no result", "of": {"calculation": "a search for hops in a learned potential", "settings": {"ion": "Zn", "by": "vacancy"}}, "method": {"name": "a search for hops in a learned potential, for the crystal as relaxed in r²SCAN", "program": "UPET 0.3.1, and the DFT code"}, "structure": {"cell": {"a": 9.758}, "sites": [["Ba", "8c", 0.25, 0.25, 0.25], ["Ir", "4a", 0, 0, 0], ["Pt", "4b", 0.5, 0.5, 0.5], ["Zn", "24e", 0.2486, 0, 0]], "relaxed_in": "r²SCAN", "starting_structure": "a calculated one from the Alexandria database"}, "ground_state": {"method": "r²SCAN", "program": "dft", "energy_above_hull_meV_per_atom": 0, "magnetic_order": "none"}, "notes_on_the_results": {"notes": ["No barrier is given for Zn by vacancies, since the lowest path that was found between Zn's own sites needs a hop of 3.47 Å, while Ir's lie 2.43 Å from them, so that a cycle of jumps through those, which isn't tried, may be lower. So DFT had no sound path to calculate. The search ran in the learned potential PET-MAD, in a supercell of 80 atoms that repeats every 13.8 Å, with the crystal's lattice held. The vacancy and its saddles were then relaxed again in a cell of 320 atoms (19.5 Å), whose energies are given. Energies are counted from the vacancy's lowest form. The lowest hops are one of 3.43 Å along ⟨110⟩, with its saddle at 1.25 eV; one of 3.47 Å along ⟨110⟩, at 1.53 eV. Of 5 candidate hops, 2 were followed to a saddle. As the potential relaxes them, without DFT, the hops that it followed to a saddle cross the crystal in all three directions at 1.53 eV, which fails a check and may be far off. That figure doesn't count as a value. Every barrier, place, length and energy here, but the perfect crystal's, comes from structures that the learned potential relaxed and DFT didn't. Within one search, any second potential only recalculates the energies, with no atom moved, and its figures aren't given here."]}, "run_times": {"this_calculation": ["The learned potential PET-MAD, relaxations and nudged elastic bands for a vacancy's hops, then single points of the smaller cell in PET-OMat (79 atoms, at least 2 paths, minima and saddles relaxed again with 319 atoms): 3.5 min on 16 vCPUs (AMD EPYC)."]}}